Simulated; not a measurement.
{"series": "Ca on Zn in InGaZnO₄", "what_changes": "the dopant's concentration, and with it the shape of its ordered array", "about": "These values are gathered from the members' own records, and the series may have further members that aren't given here. A pair of members is compared in the methods that have both. The methods disagree on it if two put it in opposite orders, each by more than any stated margin, and it's otherwise too close to tell if one is within that margin. Signs are counted likewise. A percentage is null where the mean size is within the margin. Agreement between methods doesn't show that they're right.", "quantities": [{"quantity": "free electrons for each dopant, with holes negative", "methods_and_checks": ["Plane-wave PAW calculations in VASP 6.6.1 (our patched build) of ordered supercells with the undoped lattice, on r²SCAN's structures (with rVV10 in a layered host), with no spin–orbit coupling. Our own script unfolds their bands onto the host's."], "members": [{"member": "6.25% of the Zn sites (7.7×10²⁰ cm⁻³)", "r²SCAN": 0.0, "TASK": 0.0, "LAK": 0.0}, {"member": "11.1% of the Zn sites (1.4×10²¹ cm⁻³)", "HSE06": 0.0, "r²SCAN": 0.0, "TASK": 0.0, "LAK": 0.0}, {"member": "25% of the Zn sites (3.1×10²¹ cm⁻³)", "HSE06": 0.0, "r²SCAN": 0.0, "TASK": 0.0, "LAK": 0.0}], "agreement": {"margin": 0.15, "all methods": {"on_each_member's_sign": {"agree": 0, "disagree": 0, "too_close_to_tell": 3}, "on_each_pair's_order": {"agree": 0, "disagree": 0, "too_close_to_tell": 3}}, "TASK against r²SCAN": {"on_each_member's_sign": {"agree": 0, "disagree": 0, "too_close_to_tell": 3}, "on_each_pair's_order": {"agree": 0, "disagree": 0, "too_close_to_tell": 3}, "mean_difference": 0.0, "mean_absolute_difference_as_percent_of_the_mean_size": null, "mean_absolute_difference_in_changes_between_members_as_percent_of_their_mean_size": null}, "LAK against r²SCAN": {"on_each_member's_sign": {"agree": 0, "disagree": 0, "too_close_to_tell": 3}, "on_each_pair's_order": {"agree": 0, "disagree": 0, "too_close_to_tell": 3}, "mean_difference": 0.0, "mean_absolute_difference_as_percent_of_the_mean_size": null, "mean_absolute_difference_in_changes_between_members_as_percent_of_their_mean_size": null}, "HSE06 against r²SCAN": {"on_each_member's_sign": {"agree": 0, "disagree": 0, "too_close_to_tell": 2}, "on_each_pair's_order": {"agree": 0, "disagree": 0, "too_close_to_tell": 1}, "mean_difference": 0.0, "mean_absolute_difference_as_percent_of_the_mean_size": null, "mean_absolute_difference_in_changes_between_members_as_percent_of_their_mean_size": null}}}, {"quantity": "the gap between the cell's own filled and empty bands, at the undoped lattice, in eV", "methods_and_checks": ["Plane-wave PAW calculations in VASP 6.6.1 (our patched build) of ordered supercells with the undoped lattice, on r²SCAN's structures (with rVV10 in a layered host), with no spin–orbit coupling. Our own script unfolds their bands onto the host's. It's over the k-points that were run, and counts the dopant's own bands. It's negative where they overlap, and isn't given where the carriers are clearly free or a band is partly filled. "], "members": [{"member": "6.25% of the Zn sites (7.7×10²⁰ cm⁻³)", "r²SCAN": 1.831, "TASK": 2.756, "LAK": 2.061}, {"member": "11.1% of the Zn sites (1.4×10²¹ cm⁻³)", "HSE06": 3.145, "r²SCAN": 1.903, "TASK": 2.834, "LAK": 2.133}, {"member": "25% of the Zn sites (3.1×10²¹ cm⁻³)", "HSE06": 3.373, "r²SCAN": 2.157, "TASK": 3.103, "LAK": 2.384}], "agreement": {"margin": 0.01, "all methods": {"on_each_member's_sign": {"agree": 3, "disagree": 0}, "on_each_pair's_order": {"agree": 3, "disagree": 0}}, "TASK against r²SCAN": {"on_each_member's_sign": {"agree": 3, "disagree": 0}, "on_each_pair's_order": {"agree": 3, "disagree": 0}, "mean_difference": 0.934, "mean_absolute_difference_as_percent_of_the_mean_size": 47.6, "mean_absolute_difference_in_changes_between_members_as_percent_of_their_mean_size": 6.4}, "LAK against r²SCAN": {"on_each_member's_sign": {"agree": 3, "disagree": 0}, "on_each_pair's_order": {"agree": 3, "disagree": 0}, "mean_difference": 0.229, "mean_absolute_difference_as_percent_of_the_mean_size": 11.7, "mean_absolute_difference_in_changes_between_members_as_percent_of_their_mean_size": 0.9}, "HSE06 against r²SCAN": {"on_each_member's_sign": {"agree": 2, "disagree": 0}, "on_each_pair's_order": {"agree": 1, "disagree": 0}, "mean_difference": 1.23, "mean_absolute_difference_as_percent_of_the_mean_size": 60.5, "mean_absolute_difference_in_changes_between_members_as_percent_of_their_mean_size": 10.2}}}, {"quantity": "the change in the gap between the host's band edges, at the undoped lattice, in eV", "methods_and_checks": ["Plane-wave PAW calculations in VASP 6.6.1 (our patched build) of ordered supercells with the undoped lattice, on r²SCAN's structures (with rVV10 in a layered host), with no spin–orbit coupling. Our own script unfolds their bands onto the host's. None of these functionals has the carriers' dynamical screening, which narrows a real doped crystal's gap, and only the hybrid has part of their exchange. The gap's narrowing by carriers missed our check: for Si in β-Ga₂O₃ and Zn in GaAs, HSE06 gave only about 12% of that inferred from measurements, and the meta-GGAs about 5%. For 11 isovalent dopants in tetrahedral hosts and In₂O₃, HSE06's change of gap, with the lattice free, always had the measured sign, and a median error of 0.02 eV, or 18% (15 to 34% in the meta-GGAs). It missed our check on the differences between one host's dopants. The array's shape matters. For 147 dopants in two shapes of cell, scaled to one concentration, r²SCAN's change of gap differed by a median of 0.012 eV (28% of it), and for one in ten by over 0.04 eV, or more than its own size. The edges are the host's own, at 0.33 of the way from Γ to Z and at Γ, and each is the mean of any states that the dopant splits, at one k-point of the cell. Its own states, a split-off one or another valley may lie further into the gap."], "members": [{"member": "6.25% of the Zn sites (7.7×10²⁰ cm⁻³)", "r²SCAN": 0.085, "TASK": 0.084, "LAK": 0.083}, {"member": "11.1% of the Zn sites (1.4×10²¹ cm⁻³)", "HSE06": 0.151, "r²SCAN": 0.156, "TASK": 0.164, "LAK": 0.153}, {"member": "25% of the Zn sites (3.1×10²¹ cm⁻³)", "HSE06": 0.38, "r²SCAN": 0.41, "TASK": 0.436, "LAK": 0.404}], "agreement": {"margin": 0.01, "all methods": {"on_each_member's_sign": {"agree": 3, "disagree": 0}, "on_each_pair's_order": {"agree": 3, "disagree": 0}}, "TASK against r²SCAN": {"on_each_member's_sign": {"agree": 3, "disagree": 0}, "on_each_pair's_order": {"agree": 3, "disagree": 0}, "mean_difference": 0.011, "mean_absolute_difference_as_percent_of_the_mean_size": 5.4, "mean_absolute_difference_in_changes_between_members_as_percent_of_their_mean_size": 8.3}, "LAK against r²SCAN": {"on_each_member's_sign": {"agree": 3, "disagree": 0}, "on_each_pair's_order": {"agree": 3, "disagree": 0}, "mean_difference": -0.00367, "mean_absolute_difference_as_percent_of_the_mean_size": 1.7, "mean_absolute_difference_in_changes_between_members_as_percent_of_their_mean_size": 1.2}, "HSE06 against r²SCAN": {"on_each_member's_sign": {"agree": 2, "disagree": 0}, "on_each_pair's_order": {"agree": 1, "disagree": 0}, "mean_difference": -0.0175, "mean_absolute_difference_as_percent_of_the_mean_size": 6.2, "mean_absolute_difference_in_changes_between_members_as_percent_of_their_mean_size": 9.8}}}, {"quantity": "the change in the gap once the lattice is free, in eV", "methods_and_checks": ["Plane-wave PAW calculations in VASP 6.6.1 (our patched build) of ordered supercells with the undoped lattice, on r²SCAN's structures (with rVV10 in a layered host), with no spin–orbit coupling. Our own script unfolds their bands onto the host's. None of these functionals has the carriers' dynamical screening, which narrows a real doped crystal's gap, and only the hybrid has part of their exchange. The gap's narrowing by carriers missed our check: for Si in β-Ga₂O₃ and Zn in GaAs, HSE06 gave only about 12% of that inferred from measurements, and the meta-GGAs about 5%. For 11 isovalent dopants in tetrahedral hosts and In₂O₃, HSE06's change of gap, with the lattice free, always had the measured sign, and a median error of 0.02 eV, or 18% (15 to 34% in the meta-GGAs). It missed our check on the differences between one host's dopants. The array's shape matters. For 147 dopants in two shapes of cell, scaled to one concentration, r²SCAN's change of gap differed by a median of 0.012 eV (28% of it), and for one in ten by over 0.04 eV, or more than its own size. The edges are the host's own, at 0.33 of the way from Γ to Z and at Γ, and each is the mean of any states that the dopant splits, at one k-point of the cell. Its own states, a split-off one or another valley may lie further into the gap. To that is added the undoped host's change of gap, in r²SCAN, under the strain that would free the doped cell."], "members": [{"member": "6.25% of the Zn sites (7.7×10²⁰ cm⁻³)", "r²SCAN": 0.055, "TASK": 0.054, "LAK": 0.053}, {"member": "11.1% of the Zn sites (1.4×10²¹ cm⁻³)", "HSE06": 0.099, "r²SCAN": 0.103, "TASK": 0.111, "LAK": 0.101}, {"member": "25% of the Zn sites (3.1×10²¹ cm⁻³)", "HSE06": 0.261, "r²SCAN": 0.291, "TASK": 0.316, "LAK": 0.285}], "agreement": {"margin": 0.01, "all methods": {"on_each_member's_sign": {"agree": 3, "disagree": 0}, "on_each_pair's_order": {"agree": 3, "disagree": 0}}, "TASK against r²SCAN": {"on_each_member's_sign": {"agree": 3, "disagree": 0}, "on_each_pair's_order": {"agree": 3, "disagree": 0}, "mean_difference": 0.0107, "mean_absolute_difference_as_percent_of_the_mean_size": 7.6, "mean_absolute_difference_in_changes_between_members_as_percent_of_their_mean_size": 11.0}, "LAK against r²SCAN": {"on_each_member's_sign": {"agree": 3, "disagree": 0}, "on_each_pair's_order": {"agree": 3, "disagree": 0}, "mean_difference": -0.00333, "mean_absolute_difference_as_percent_of_the_mean_size": 2.2, "mean_absolute_difference_in_changes_between_members_as_percent_of_their_mean_size": 1.7}, "HSE06 against r²SCAN": {"on_each_member's_sign": {"agree": 2, "disagree": 0}, "on_each_pair's_order": {"agree": 1, "disagree": 0}, "mean_difference": -0.017, "mean_absolute_difference_as_percent_of_the_mean_size": 8.6, "mean_absolute_difference_in_changes_between_members_as_percent_of_their_mean_size": 13.8}}}, {"quantity": "the lattice's mean linear strain over the dopants' density, in Å³", "methods_and_checks": ["r²SCAN in VASP 6.6.1 (our patched build): the stress of an ordered supercell, relaxed at the undoped lattice, over the host's stiffness. Against measured lattices, for 17 dopants in Si, Ge, diamond, GaAs, GaSb and two oxides, the median error in the strain over the dopants' density was 0.25 Å³, or 9%, with every sign right, which passed our check. In those oxides, Nb's in SrTiO₃ was 1% too large, and Sn's in In₂O₃ 37% too small. It has no layered host."], "members": [{"member": "6.25% of the Zn sites (7.7×10²⁰ cm⁻³)", "r²SCAN": 2.95}, {"member": "11.1% of the Zn sites (1.4×10²¹ cm⁻³)", "r²SCAN": 2.95}, {"member": "25% of the Zn sites (3.1×10²¹ cm⁻³)", "r²SCAN": 3.01}]}]}